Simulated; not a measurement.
{"formula": "Y2AuSi2", "space_group": "P4/mbm", "property": "Bader charges", "method": {"name": "r²SCAN, with Bader's analysis of the density", "program": "our DFT code", "known_error": "In our tests on over 100 crystals, our DFT code's and VASP's mean charges of an element differed by 0.01 e in the median, and by about 0.3 e at most, in perchlorates, where our DFT code's match a calculation with all the electrons."}, "notes": ["A Bader charge is not an oxidation state: in a salt it's usually smaller, and in an alloy it also counts how the atoms share the space.", "Our own script averages the atoms' charges, and gives any maximum of the density on a bond between two like atoms of a non-metal or metalloid to those atoms.", "Electrons between the atoms, as in an electride, count as an atom's unless the density has a maximum there.", "The values leave out spin–orbit coupling."], "values": {"mean_charges_e": {"Y": 1.61, "Au": -1.27, "Si": -0.97}, "mean_basin_volumes_Å3": {"Y": 15.6, "Au": 27.6, "Si": 21.4}}, "structure": {"cell": {"a": 6.858, "c": 4.319}, "sites": [["Y", "4g", 0.1752, 0.6752, 0], ["Au", "2b", 0, 0, 0.5], ["Si", "4h", 0.3767, 0.8767, 0.5]], "relaxed_in": "r²SCAN", "starting_structure": "a calculated one from the Alexandria database"}, "ground_state": {"method": "r²SCAN", "program": "our DFT code", "energy_above_hull_meV_per_atom": 67, "magnetic_order": "none"}, "notes_on_the_results": {"notes": ["The remaining notes are on the crystal's structure and ground state.", "Another structure of this formula, one from Alexandria in space group C2/m, lies 24 meV per atom below the crystal."]}, "run_times": {"this_property": ["Our DFT code, r²SCAN single point with Bader charges (10 atoms, 400 k-points): 21 s on 4 vCPUs (AMD EPYC)."]}}